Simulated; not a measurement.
{"formula": "Zn2MoO4(SeO3)", "space_group": "P2_1", "property": "relaxed structure and ground state", "method": {"name": "PBE+D3", "program": "dft", "in_general": "The crystal is relaxed with density functional theory in a plane-wave PAW code, using PBE+D3, with spin. That is PBE, a GGA functional, with the D3(BJ) correction for dispersion forces. DFT starts from a learned potential's guess (PET-MAD or PET-OMat) where that lies near the starting structure, and from the starting structure too where the guess goes far. A few collinear magnetic orders are tried wherever a moment survives, and the relaxation keeps the starting symmetry unless such an order lowers it. All this is at 0 K, for perfectly ordered crystals, without zero-point energy, spin–orbit coupling or a Hubbard U."}, "caution": "Some of these results are doubtful; see the notes after them.", "structure": {"cell": {"a": 5.162, "b": 8.381, "c": 7.275, "beta": 99.33}, "sites": [["Zn", "2a", 0.0313, 0, 0.2712], ["Zn", "2a", 0.4387, 0.1775, 0.981], ["Mo", "2a", 0.4264, 0.665, 0.484], ["Se", "2a", 0.0356, 0.8784, 0.8826], ["O", "2a", 0.1678, 0.3447, 0.951], ["O", "2a", 0.2053, 0.6997, 0.8784], ["O", "2a", 0.221, 0.5136, 0.5507], ["O", "2a", 0.2496, 0.845, 0.4488], ["O", "2a", 0.2591, 0.9789, 0.0468], ["O", "2a", 0.292, 0.1889, 0.338], ["O", "2a", 0.4795, 0.1074, 0.7306]], "relaxed_in": "PBE+D3", "starting_structure": "a measured one from the Crystallography Open Database", "before_relaxation": {"space_group": "P2_1", "cell": {"a": 5.181, "b": 8.324, "c": 7.154, "beta": 98.41}, "sites": [["Zn", "2a", 0.0326, 0, 0.2727], ["Zn", "2a", 0.4387, 0.1808, 0.9939], ["Mo", "2a", 0.4259, 0.6681, 0.4849], ["Se", "2a", 0.0429, 0.8792, 0.8822], ["O", "2a", 0.1622, 0.3446, 0.9532], ["O", "2a", 0.2018, 0.6987, 0.8757], ["O", "2a", 0.2207, 0.5145, 0.5447], ["O", "2a", 0.2507, 0.8475, 0.4551], ["O", "2a", 0.2667, 0.9731, 0.0444], ["O", "2a", 0.304, 0.1872, 0.3297], ["O", "2a", 0.4735, 0.1173, 0.7305]]}}, "values": {"volume_Å3_per_atom": 14.12, "density_g_per_cm3": 4.47, "formation_energy_eV_per_atom": -1.489, "band_gap_eV": 3.69, "least_direct_gap_eV": 3.69, "magnetic_order": "none"}, "measured": ["Measured at 293 K: a = 5.181 Å, b = 8.324 Å, c = 7.154 Å and β = 98.41° (Nguyen et al., Inorganic Chemistry, 2011; COD 4325286). The relaxed volume is 1.8% larger. In the measured cell, the relaxed fractional coordinates put every atom within 0.10 Å of its measured place."], "notes_on_the_results": {"notes": ["Relaxed Zn₂MoO₄(SeO₃): space group P2_1, 22 atoms in the primitive cell, 14.12 Å³ per atom, 4.47 g/cm³", "Neighbours: Zn1 has 6 O at 1.98 to 2.25 Å [ZnO₆ octahedron, uneven bonds, angles 69 to 106°]. Zn2 has 4 O (2 at 1.96, 1 at 1.97 and 1 at 2.00 Å) [ZnO₄, with angles of 96 to 125°]. Mo has 4 O at 1.76 to 1.79 Å [MoO₄ tetrahedron]. Se has 3 O (2 at 1.74 and 1 at 1.75 Å) [SeO₃ trigonal pyramid]. O1 and O5 have 1 Se at 1.74 to 1.75 Å and 2 Zn at 1.97 to 2.20 Å. O2 has 1 Se at 1.74 Å and 2 Zn at 1.96 and 2.25 Å. O3, O4, O6 and O7 have 1 Mo at 1.76 to 1.79 Å and 1 Zn at 1.96 to 2.08 Å (Mo–O–Zn 120 to 149°). The shortest Zn–Mo distance is 3.36 Å and Zn–Zn 3.54 Å.", "Formation energy: −1.489 eV per atom, from hcp Zn (space group P6_3/mmc), bcc Mo (space group Im-3m), trigonal Se (space group P3_121) and O₂ molecules.", "D3's coefficients for Mo aren't steady in this crystal. As its lengths go from 85% to 102%, their change moves D3's energy by 24 meV per atom, by the program s-dftd3. In our tests of HSE06+D3, crystals in which it moved by over 8 meV per atom typically came out 2% larger in volume than in r²SCAN+rVV10, and others 3% smaller. So this cell and its energy may be false.", "Magnetism: no moments survive from a start with parallel spins.", "Band gap (PBE+D3): 3.69 eV, direct, at Γ."], "on_the_method": {"caveats": ["D3's coefficients for Mo aren't steady in this crystal. As its lengths go from 85% to 102%, their change moves D3's energy by 24 meV per atom, by the program s-dftd3. In our tests of HSE06+D3, crystals in which it moved by over 8 meV per atom typically came out 2% larger in volume than in r²SCAN+rVV10, and others 3% smaller. So this cell and its energy may be false.", "D3's coefficients change steeply with this crystal's size, which may have given it a false cell, energy, modulus or magnetic order."]}}, "run_times": {"this_calculation": ["The learned potential PET-MAD, first guess at the structure, which DFT may not use (22 atoms): 18 s on 4 vCPUs (AMD EPYC).", "PBE+D3 single point, 2 runs (22 atoms): 20 s (36 k-points, spin-polarised) and 41 s (126 k-points) on 4 vCPUs (AMD EPYC).", "PBE+D3 relaxation (22 atoms, 36 k-points, 7 steps): 25 s on 16 vCPUs (Intel Xeon).", "PBE+D3 single point with band energies (22 atoms, 36 k-points, bands at 94 k-points): 12 s on 16 vCPUs (AMD EPYC).", "PBE+D3 single point with band energies (22 atoms, 36 k-points, bands at 5 k-points): 19 s on 4 vCPUs (AMD EPYC).", "s-dftd3, D3 dispersion energies at several volumes (22 atoms): 1 s on 4 vCPUs (AMD EPYC).", "Together these used 16 vCPU-minutes."]}}